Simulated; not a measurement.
{"formula": "Pt2Bi3Te", "space_group": "P2_1", "property": "electric field gradients and quadrupole couplings", "method": {"name": "r²SCAN+rVV10", "program": "dft", "known_error": "These runs use's own PAW data, which differ from the ground state's."}, "notes": ["Spin–orbit coupling is left out, which can move the gradients at and beside Pt, Bi and Te. In our tests it moved some heavy elements' by next to nothing, and Bi's in Bi₂Se₃ by over half."], "caution": "Some of these results are doubtful; see the notes after them.", "structure": {"cell": {"a": 6.712, "b": 6.714, "c": 6.7, "beta": 90.56}, "sites": [["Pt", "2a", 0.2459, 0, -0.0002], ["Pt", "2a", 0.2491, 0.4961, 0.4963], ["Bi", "2a", 0.1199, 0.8677, 0.3711], ["Bi", "2a", 0.3792, 0.1259, 0.6276], ["Bi", "2a", 0.3772, 0.6263, 0.8705], ["Te", "2a", 0.1228, 0.3688, 0.1297]], "relaxed_in": "r²SCAN+rVV10", "starting_structure": "a guess, made by putting other elements into another crystal's structure, and relaxing or resizing it with learned potentials"}, "values": {"sites": {"Pt1": {"Vzz_1e21_V_per_m2": -4.83, "asymmetry": 0.36}, "Pt2": {"Vzz_1e21_V_per_m2": 5.12, "asymmetry": 0.97}, "Bi1": {"Vzz_1e21_V_per_m2": 8.96, "asymmetry": 0.17, "Vzz_axis": "towards a neighbouring Bi", "isotope": "209Bi", "quadrupole_coupling_size_MHz": 91.4, "highest_NQR_line_MHz": 15.2}, "Bi2": {"Vzz_1e21_V_per_m2": 4.75, "asymmetry": 0.2, "Vzz_axis": "towards a neighbouring Bi", "isotope": "209Bi", "quadrupole_coupling_size_MHz": 48.5, "highest_NQR_line_MHz": 8.06}, "Bi3": {"Vzz_1e21_V_per_m2": 52.3, "asymmetry": 0.06, "Vzz_axis": "towards a neighbouring Te", "isotope": "209Bi", "quadrupole_coupling_size_MHz": 533, "highest_NQR_line_MHz": 88.9}, "Te": {"Vzz_1e21_V_per_m2": -8.48, "asymmetry": 0.03}}}, "ground_state": {"method": "r²SCAN+rVV10", "program": "dft", "energy_above_hull_meV_per_atom": 9, "magnetic_order": "none"}, "notes_on_the_results": {"notes": ["The gradients are for atoms at rest. Vzz is the tensor's principal value of largest size. A coupling is the size of eQVzz/h, for the isotope's tabulated quadrupole moment Q (Stone, IAEA, INDC(NDS)-0833, 2021, and for Bi arXiv:2503.19488). A site's number counts its element's sites in the structure's order.", "At Bi2, a coarser mesh of k-points changes the gradient by 12%.", "By Löwdin's projections in the DFT code, Bi1's p orbital along the axis of Vzz holds 0.99 electrons, and the two across it 1.10 each on average; Bi2's p orbital along the axis of Vzz holds 1.01 electrons, and the two across it 1.11 each on average; Bi3's p orbital along the axis of Vzz holds 0.84 electrons, and the two across it 1.08 each on average. These counts move charge from anions to cations, so they compare only between sites with like neighbours, and to about 0.03 electron. In our tests such counts followed large changes of a gradient, but not always those of about 10%.", "The gradient at Pt1 and Pt2 is what is left of large parts that cancel.", "At Pt1, Pt2 and Te, a coarser mesh of k-points may change the gradient by up to a quarter, or by 0.04 × 10²¹ V/m² where it is small.", "We haven't compared a gradient at Pt1 and Pt2 with measurement, so the known error doesn't cover it.", "Where the asymmetry is near 1, Vzz's sign and axis say little.", "The remaining notes are on the crystal's structure and ground state.", "Learned potentials relaxed some other structures of this formula and put them higher, and DFT didn't calculate them, so one may still be lower."]}, "run_times": {"this_property": ["r²SCAN+rVV10 single point with electric field gradients (12 atoms, 600 k-points): 59 s on 16 vCPUs (Intel Xeon).", "r²SCAN+rVV10 single point with electric field gradients on a coarser k-mesh as a check (12 atoms, 288 k-points): 68 s on 4 vCPUs (Intel Xeon).", "r²SCAN+rVV10 single point (12 atoms, 288 k-points): 27 s on 16 vCPUs (AMD EPYC).", "Together these used 27 vCPU-minutes."]}}